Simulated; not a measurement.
{"formula": "Y7Pt5In6Ge3", "space_group": "P-6", "property": "electric field gradients and quadrupole couplings", "method": {"name": "r²SCAN", "program": "dft", "known_error": "These runs use's own PAW data, which differ from the ground state's."}, "notes": ["The gradients are for atoms at rest. Vzz is the tensor's principal value of largest size. A coupling is the size of eQVzz/h, for the isotope's tabulated quadrupole moment Q (Stone, IAEA, INDC(NDS)-0833, 2021). A site's number counts its element's sites in the structure's order.", "Spin–orbit coupling is left out, which can move the gradients at and beside Pt and In. In our tests it moved some heavy elements' by next to nothing, and Bi's in Bi₂Se₃ by over half."], "caution": "Some of these results are doubtful; see the notes after them.", "structure": {"cell": {"a": 11.524, "c": 4.038}, "sites": [["Y", "1a", 0, 0, 0], ["Y", "3j", 0.0842, 0.3771, 0], ["Y", "3j", 0.3787, 0.2851, 0], ["Pt", "1c", "1/3", "2/3", 0], ["Pt", "1e", "2/3", "1/3", 0], ["Pt", "3k", 0.2489, 0.0768, 0.5], ["In", "3k", 0.1505, 0.6357, 0.5], ["In", "3k", 0.5148, 0.1509, 0.5], ["Ge", "3k", 0.0737, 0.8347, 0.5]], "relaxed_in": "r²SCAN", "starting_structure": "a guess, made by putting other elements into another crystal's structure, and relaxing or resizing it with learned potentials"}, "values": {"sites": {"Y1": {"Vzz_1e21_V_per_m2": 1.3, "asymmetry": 0.0}, "Y2": {"Vzz_1e21_V_per_m2": 6.06, "asymmetry": 0.72}, "Y3": {"Vzz_1e21_V_per_m2": 5.51, "asymmetry": 0.72}, "Pt1": {"Vzz_1e21_V_per_m2": 11.2, "asymmetry": 0.0, "Vzz_axis": "along c"}, "Pt2": {"Vzz_1e21_V_per_m2": 12.5, "asymmetry": 0.0, "Vzz_axis": "along c"}, "Pt3": {"Vzz_1e21_V_per_m2": 38.2, "asymmetry": 0.13, "Vzz_axis": "along c"}, "In1": {"Vzz_1e21_V_per_m2": -4.15, "asymmetry": 0.73, "isotope": "115In", "quadrupole_coupling_size_MHz": 77.6, "highest_NQR_line_MHz": 12.3}, "In2": {"Vzz_1e21_V_per_m2": -10.4, "asymmetry": 0.89, "isotope": "115In", "quadrupole_coupling_size_MHz": 193, "highest_NQR_line_MHz": 30.1}, "Ge": {"Vzz_1e21_V_per_m2": 9.14, "asymmetry": 0.24, "isotope": "73Ge", "quadrupole_coupling_size_MHz": 43.3, "highest_NQR_line_MHz": 7.18}}}, "ground_state": {"method": "r²SCAN", "program": "dft", "energy_above_hull_meV_per_atom": 0, "magnetic_order": "none"}, "notes_on_the_results": {"notes": ["At Pt2, a coarser mesh of k-points changes the gradient by 15%.", "By Löwdin's projections in the DFT code, Pt1's d orbitals hold 9.06 electrons, and dxy + dx²−y² − (dxz + dyz)/2 − dz² is +0.05, with z along the axis of Vzz; Pt2's d orbitals hold 9.05 electrons, and dxy + dx²−y² − (dxz + dyz)/2 − dz² is +0.05, with z along the axis of Vzz; Pt3's d orbitals hold 8.98 electrons, and dxy + dx²−y² − (dxz + dyz)/2 − dz² is −0.05, with z along the axis of Vzz. These counts move charge from anions to cations, so they compare only between sites with like neighbours, and to about 0.03 electron. A positive imbalance makes Vzz more positive, but uneven p orbitals, which aren't counted, often outweigh it.", "The gradient at Pt1, Pt2 and Pt3 is what is left of large parts that cancel.", "At Y1, Y2, Y3, In1, In2 and Ge, a coarser mesh of k-points may change the gradient by up to a quarter, or by 0.04 × 10²¹ V/m² where it is small.", "We haven't compared a gradient at Pt1, Pt2 and Pt3 with measurement, so the known error doesn't cover it.", "Where the asymmetry is near 1, Vzz's sign and axis say little."]}, "run_times": {"this_property": ["r²SCAN single point with electric field gradients (21 atoms, 576 k-points): 5.5 min on 4 vCPUs (Intel Xeon).", "r²SCAN single point with electric field gradients on a coarser k-mesh as a check (21 atoms, 300 k-points): 2.4 min on 4 vCPUs (Intel Xeon).", "r²SCAN single point (21 atoms, 300 k-points): 62 s on 16 vCPUs (Intel Xeon).", "Together these used 48 vCPU-minutes."]}}